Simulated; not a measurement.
{"formula": "La5AlSi2", "space_group": "I4/mcm", "property": "Bader charges", "method": {"name": "r²SCAN, with Bader's analysis of the density", "program": "our DFT code", "known_error": "In our tests on over 100 crystals, our DFT code's and VASP's mean charges of an element differed by 0.01 e in the median, and by about 0.3 e at most, in perchlorates, where our DFT code's match a calculation with all the electrons."}, "notes": ["Sites are numbered by element in the order of the structure's list, and are given only where an element's atoms differ by 0.05 e or more.", "A Bader charge is not an oxidation state: in a salt it's usually smaller, and in an alloy it also counts how the atoms share the space.", "Our own script averages the atoms' charges, and gives any maximum of the density on a bond between two like atoms of a non-metal or metalloid to those atoms."], "caution": "Some of these results are doubtful; see the notes after them.", "structure": {"cell": {"a": 8.096, "c": 14.396}, "sites": [["La", "4c", 0, 0, 0], ["La", "16l", 0.1799, 0.6799, 0.1435], ["Al", "4a", 0, 0, 0.25], ["Si", "8h", 0.3893, 0.8893, 0]], "relaxed_in": "r²SCAN", "starting_structure": "a calculated one from the Alexandria database"}, "values": {"mean_charges_e": null}, "ground_state": {"method": "r²SCAN", "program": "our DFT code", "energy_above_hull_meV_per_atom": 8, "magnetic_order": "ferromagnetic"}, "notes_on_the_results": {"notes": ["A run for this analysis departs from the ground state's: a moment differs by 0.18 μB. So one of the two isn't converged, or they are in different states. For that reason its figures, which follow, don't count as the crystal's values.", "Bader charges, in e, as each element's mean: La +1.01, Al −1.84 and Si −1.62.", "Where an element's atoms differ, their charges by site are: La1 +1.08 and La2 +1.00.", "The atoms' regions have mean volumes, in Å³, of: La 27.9, Al 37.4 and Si 29.6.", "The remaining notes are on the crystal's structure and ground state.", "DFT often gives a metal weak moments that the real one lacks, so this one's may not be real."]}, "run_times": {"this_property": ["Our DFT code, r²SCAN single point with Bader charges, 2 runs (16 atoms, 200 k-points, spin-polarised): 90 s to 2.3 min each on 16 vCPUs (AMD EPYC)."]}}